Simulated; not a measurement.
{"formula": "TmRh3B", "space_group": "Pm-3m", "property": "Bader charges", "method": {"name": "r²SCAN, with Bader's analysis of the density", "program": "our DFT code", "known_error": "In our tests on ten compounds of lanthanides with 4f in the core, our DFT code's charge on the lanthanide was 0.03 to 0.08 e higher than VASP's, and no other element's differed by more."}, "notes": ["A Bader charge is not an oxidation state: in a salt it's usually smaller, and in an alloy it also counts how the atoms share the space.", "Our own script averages the atoms' charges, and gives any maximum of the density on a bond between two like atoms of a non-metal or metalloid to those atoms.", "Electrons between the atoms, as in an electride, count as an atom's unless the density has a maximum there.", "The remaining notes are on the crystal's structure and ground state.", "Tm is calculated as trivalent, with its 4f electrons held in the core, so their moment and levels are left out. Its PAW file is pslibrary's, regenerated with an added f projector that was set by agreement with VASP."], "caution": "The crystal's structure or ground state is in some doubt; see the notes after the results.", "structure": {"cell": {"a": 4.145}, "sites": [["Tm", "1a", 0, 0, 0], ["Rh", "3c", 0, 0.5, 0.5], ["B", "1b", 0.5, 0.5, 0.5]], "relaxed_in": "r²SCAN", "starting_structure": "a measured one from the Crystallography Open Database"}, "values": {"mean_charges_e": {"Tm": 1.69, "Rh": -0.55, "B": -0.04}, "mean_basin_volumes_Å3": {"Tm": 13.4, "Rh": 17.1, "B": 6.3}}, "ground_state": {"method": "r²SCAN", "program": "our DFT code", "energy_above_hull_meV_per_atom": 0, "magnetic_order_without_4f_moments": "ferromagnetic", "kind_of_order_is_decided_in_this_method": false}, "notes_on_the_results": {"notes": ["The remaining notes are on the crystal's structure and ground state.", "The magnetic order is undecided, since the lowest states are too close to rank with confidence. DFT often gives a metal weak moments, outside its 4f shells, that the real one lacks, so this one's may not be real."]}, "run_times": {"this_property": ["Our DFT code, r²SCAN single point with Bader charges (5 atoms, 1,372 k-points, spin-polarised): 26 s on 4 vCPUs (AMD EPYC)."]}}